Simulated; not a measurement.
{"formula": "IrGe", "space_group": "Pnma", "property": "relaxed structure and ground state", "method": {"name": "PBE0", "program": "dft", "in_general": "The crystal is relaxed with density functional theory in a plane-wave PAW code, using PBE0, a hybrid functional with a quarter of exact exchange, with spin. DFT starts from a learned potential's guess (PET-MAD or PET-OMat) where that lies near the starting structure, and from the starting structure too where the guess goes far. A few collinear magnetic orders are tried wherever a moment survives, and the relaxation keeps the starting symmetry unless such an order lowers it. All this is at 0 K, for perfectly ordered crystals, without zero-point energy, spin–orbit coupling, a Hubbard U or long-range dispersion forces. Here r²SCAN relaxes each crystal first and searches its magnetic orders. PBE0 then relaxes it again on a coarser k-mesh, and its energy is corrected to the usual mesh by the change that r²SCAN shows between the two. In HSE06, where we tested it, that leaves an error of about 2 meV per atom in an insulator, and up to 20 in a metal. Where both functionals give a crystal no moments and a gap of over 0.15 eV, and r²SCAN shows that the coarser mesh displaces its structure, that is corrected in the same way."}, "notes": ["PBE0 began from r²SCAN's result, and ran on a coarser k-mesh. Its energy is corrected to the usual mesh by the change that r²SCAN shows between the two, which in a metal leaves it uncertain by 5 to 20 meV per atom."], "values": {"volume_Å3_per_atom": 15.36, "density_g_per_cm3": 14.32, "formation_energy_eV_per_atom": -0.469, "band_gap_eV": 0.0, "magnetic_order": "none"}, "structure": {"cell": {"a": 5.618, "b": 3.436, "c": 6.365}, "sites": [["Ir", "4c", 0.0007, 0.25, 0.2079], ["Ge", "4c", 0.1904, 0.25, 0.5706]], "relaxed_in": "PBE0", "starting_structure": "a measured one from the Crystallography Open Database", "before_relaxation": {"space_group": "Pnma", "cell": {"a": 5.611, "b": 3.49, "c": 6.281}, "sites": [["Ir", "4c", 0.01, 0.25, 0.192], ["Ge", "4c", 0.185, 0.25, 0.59]]}}, "measured": ["Measured at an unlisted temperature: a = 5.611 Å, b = 3.490 Å and c = 6.281 Å (Wyckoff, Crystal Structures, volume 1, 1963; COD 9008933). The relaxed volume is 0.1% smaller. In the measured cell, the relaxed fractional coordinates put every atom within 0.13 Å of its measured place."], "notes_on_the_results": {"notes": ["Relaxed IrGe: space group Pnma, 8 atoms in the primitive cell, 15.36 Å³ per atom, 14.32 g/cm³", "Neighbours: Ir has 6 Ge at 2.47 to 2.59 Å and 4 Ir (2 at 2.86 and 2 at 3.15 Å). Ge has 6 Ir at 2.47 to 2.59 Å and 2 Ge at 2.89 Å.", "Formation energy: −0.469 eV per atom, from fcc Ir (space group Fm-3m) and Ge (space group Fd-3m).", "Magnetism: no moments. No lower state with moments came from a search in r²SCAN, or from a start with high spins in PBE0.", "r²SCAN had relaxed the crystal to 15.63 Å³ per atom.", "Band gap (PBE0): none, so it is a metal."]}, "run_times": {"this_calculation": ["r²SCAN single point, 7 runs (8 atoms): from 6 s (108 k-points) to 22 s (72 k-points, spin-polarised) on 4 vCPUs, summing to 96 s.", "r²SCAN relaxation (8 atoms, 320 k-points, 6 steps): 6 s on 16 vCPUs (AMD EPYC).", "r²SCAN relaxation (8 atoms, 672 k-points, 6 steps): 67 s on 4 vCPUs (Intel Xeon Platinum 8259CL).", "PBE0 single point, 3 runs (8 atoms, 108 k-points): from 77 s to 1.9 min (both of those: spin-polarised) on 16 vCPUs, summing to 5.2 min.", "PBE0 relaxation (8 atoms, 108 k-points, 7 steps): 3.7 min on 16 vCPUs (AMD EPYC).", "Together these used 2.6 vCPU-hours."]}}